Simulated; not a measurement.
{"material": "amorphous Ge₂₁Se₄₇S₂₀Te₁₂", "nominal_atomic_percent": {"Ge": 21.0, "S": 20.0, "Se": 47.0, "Te": 12.0}, "how_its_cells_were_made": "A learned potential (a NEP) cooled 6 melts of about 100 atoms (starting temperature 1200 K) at 0.7 K/ps, under 0.3 GPa, and another, PET-MAD, annealed them. VASP, in r²SCAN+rVV10 without spin, then relaxed each glass's atoms and volume at 0 K. The melts were cooled under a load, which was chosen to bring six trial glasses near their measured densities. So fast a quench leaves more disorder than a real glass has, and the composition may really crystallise or unmix.", "cell": "Number 4 of 6. One cell's values scatter about the glass's.", "atoms_in_the_cell": {"Ge": 21, "S": 20, "Se": 47, "Te": 12}, "structure": {"method": "A learned potential's quench, last relaxed in r²SCAN+rVV10 by our DFT code.", "cubic_cell_side_angstrom": 14.465, "positions_angstrom": {"Ge": [[11.47, 6.57, 5.6], [12.03, 13.8, 5.66], [11.03, 7.71, 13.19], [3.1, 9.8, 1.38], [11.68, 6.6, 2.1], [2.54, 13.14, 11.14], [0.12, 6.15, 7.96], [4.57, 8.11, 13.04], [0.63, 0.94, 12.94], [7.99, 4.95, 5.03], [11.0, 4.4, 14.04], [10.2, 9.19, 3.71], [6.5, 10.03, 0.53], [3.3, 5.2, 6.25], [1.58, 6.28, 10.59], [5.07, 3.13, 3.62], [0.06, 3.63, 14.08], [6.3, 6.53, 6.87], [9.94, 10.36, 10.98], [6.29, 13.86, 7.72], [1.79, 6.61, 0.17]], "S": [[6.81, 4.35, 6.85], [4.51, 7.75, 10.8], [12.89, 10.98, 7.56], [0.77, 4.93, 1.26], [6.54, 0.81, 1.25], [2.18, 11.07, 10.49], [9.57, 6.01, 13.47], [8.06, 2.41, 9.93], [8.34, 10.44, 3.65], [9.64, 7.39, 2.48], [4.17, 7.07, 7.14], [6.75, 8.48, 13.38], [11.47, 4.41, 1.74], [12.06, 10.37, 3.23], [2.65, 10.56, 4.36], [10.56, 8.53, 9.82], [5.76, 2.64, 12.48], [10.5, 8.56, 5.84], [3.97, 5.01, 4.11], [0.39, 4.64, 9.61]], "Se": [[7.93, 9.5, 7.92], [12.23, 6.15, 7.8], [9.9, 9.79, 13.26], [4.1, 6.18, 14.31], [0.99, 5.6, 5.82], [2.45, 11.76, 2.51], [0.76, 7.31, 12.58], [1.87, 2.98, 12.71], [8.34, 14.11, 1.14], [13.68, 10.51, 12.96], [3.86, 5.66, 10.64], [10.5, 0.39, 4.15], [13.65, 12.0, 0.36], [10.3, 4.51, 5.25], [8.07, 12.94, 9.1], [5.75, 11.98, 13.79], [1.14, 8.0, 9.0], [13.91, 0.65, 10.92], [13.79, 1.51, 0.4], [6.92, 3.9, 11.12], [12.15, 7.67, 11.09], [4.31, 3.11, 1.3], [7.16, 7.14, 4.75], [1.57, 12.57, 7.1], [12.36, 0.69, 7.59], [3.19, 10.01, 13.48], [14.11, 13.77, 4.44], [4.68, 1.11, 4.73], [12.7, 7.87, 0.4], [13.15, 6.78, 3.94], [12.85, 4.48, 12.6], [5.21, 9.22, 2.32], [11.1, 11.83, 6.61], [3.47, 3.33, 7.68], [1.58, 0.49, 9.86], [7.48, 3.3, 3.41], [1.49, 8.14, 1.96], [5.38, 12.41, 6.18], [10.67, 1.11, 12.29], [7.96, 0.86, 6.86], [9.85, 2.3, 14.18], [11.09, 12.36, 10.6], [1.89, 13.48, 13.42], [7.81, 7.26, 8.55], [8.6, 10.71, 1.45], [11.7, 11.9, 1.62], [4.86, 13.72, 11.24]], "Te": [[7.98, 13.09, 13.26], [2.46, 1.76, 5.94], [13.47, 11.36, 10.5], [13.79, 2.58, 6.62], [7.3, 10.72, 10.12], [3.54, 11.52, 8.24], [13.7, 1.8, 3.96], [10.39, 2.73, 10.4], [8.45, 13.6, 4.99], [4.85, 0.88, 9.3], [0.46, 10.7, 5.74], [6.65, 3.11, 0.27]]}}, "density": {"method": "The volume that VASP's r²SCAN+rVV10 gave after the learned potential's quench.", "known_error": "It was about 4% under the measured density in 32 chalcogenide glasses and films.", "g_per_cm3": 4.06}, "thermal_conductivity": {"method": "Calculated by the harmonic theory of Allen and Feldman, in r²SCAN+rVV10 without spin, by our plane-wave PAW DFT code. That relaxed the cell's atoms again at its volume, to 0.003 eV/Å, and found its force constants by perturbation theory, at 300 eV and Γ. They were interpolated to 4×4×4 wavevectors, with the long-ranged forces of the Born charges. A mode's diffusivity sums its couplings to the others by the heat flux, and we gave that sum's delta function a Gaussian's standard deviation of 0.41 meV, which is four spacings of the lower half of the modes. The modes have Bose–Einstein statistics, and the structure is frozen at every temperature. Anharmonicity, the long free paths of sound waves, any electrons' heat and a film's interfaces are left out.", "known_error": "It usually reads low, and it failed its check on changes. For about 35 chalcogenide glasses and films at room temperature, it gave a median of about 0.75 of the measured value, and 0.6 to 1.15 for eight in ten. Most bulk selenides read about 0.7, as did Ge₂Sb₂Te₅, the best-measured film, while one laboratory's films and two Te-rich glasses mostly read high. It followed the changes among bulk Ge–Ga–Se glasses, but among like tellurides it did worse than assuming none. Other temperatures are unchecked, and many such glasses soften or crystallise below 600 K.", "cautions": ["Some of these results are doubtful; see the notes after them."], "at_300_k_w_per_m_k": 0.143, "along_x_y_and_z_at_300_k_w_per_m_k": [0.156, 0.127, 0.146], "by_temperature_w_per_m_k": {"100 K": 0.13, "150 K": 0.137, "200 K": 0.14, "250 K": 0.142, "300 K": 0.143, "400 K": 0.144, "500 K": 0.145, "600 K": 0.145}, "notes_on_the_results": {"cautions": ["In this cell, some interpolated modes away from Γ are imaginary, and are left out."]}}, "dielectric_response": {"method": "Perturbation theory in r²SCAN+rVV10 by our DFT code, on one shifted k-point, with the ions' part from the harmonic modes at Γ. One soft mode can dominate that part in a cell.", "known_error": "These weren't checked against measurements, and defect levels in a quenched cell's gap can inflate them. In 99 chalcogenide cells the electronic constant was a median 6% above that of a method in VASP, and the static one 9%.", "electronic_dielectric_constant": 7.27, "static_dielectric_constant": 12.6, "mean_born_charges_e": {"Ge": 2.58, "S": -1.33, "Se": -0.81, "Te": 0.88}}, "run_times": ["r²SCAN+rVV10 relaxation, perturbation theory with a field and Allen–Feldman sums in our DFT code (100 atoms): 1,069 s on 16 vCPUs (AMD EPYC)."]}